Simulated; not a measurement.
{"formula": "MnS2", "space_group": "Pa-3", "property": "relaxed structure and ground state", "method": {"name": "B3LYP", "program": "dft", "in_general": "The crystal is relaxed with density functional theory in a plane-wave PAW code, using B3LYP, a hybrid functional that was fitted to molecules, with a fifth of exact exchange, with spin. DFT starts from a learned potential's guess (PET-MAD or PET-OMat) where that lies near the starting structure, and from the starting structure too where the guess goes far. A few collinear magnetic orders are tried wherever a moment survives, and the relaxation keeps the starting symmetry unless such an order lowers it. All this is at 0 K, for perfectly ordered crystals, without zero-point energy, spin–orbit coupling, a Hubbard U or long-range dispersion forces. Here r²SCAN relaxes each crystal first and searches its magnetic orders. B3LYP then relaxes it again on a coarser k-mesh, and its energy is corrected to the usual mesh by the change that r²SCAN shows between the two. In HSE06, where we tested it, that leaves an error of about 2 meV per atom in an insulator, and up to 20 in a metal. Where both functionals give a crystal no moments and a gap of over 0.15 eV, and r²SCAN shows that the coarser mesh displaces its structure, that is corrected in the same way."}, "values": {"volume_Å3_per_atom": 19.9, "density_g_per_cm3": 3.31, "formation_energy_eV_per_atom": -0.765, "band_gap_eV": 2.72, "least_direct_gap_eV": 2.86, "magnetic_order": "antiferromagnetic", "net_spin_moment_μB_per_formula_unit": 0.0, "largest_atomic_spin_moment_μB": 4.42}, "structure": {"cell": {"a": 6.204}, "sites": [["Mn", "4a", 0, 0, 0], ["S", "8c", 0.4021, 0.4021, 0.4021]], "relaxed_in": "B3LYP", "starting_structure": "a measured one from the Crystallography Open Database", "before_relaxation": {"space_group": "Pa-3", "cell": {"a": 6.097}, "sites": [["Mn", "4a", 0, 0, 0], ["S", "8c", 0.4012, 0.4012, 0.4012]]}}, "measured": ["The calculation began from the structure of COD 9008044 (Zeitschrift fur Kristallographie 89 182 1934)."], "notes_on_the_results": {"notes": ["Relaxed MnS₂: space group Pa-3, 12 atoms in the primitive cell, 19.90 Å³ per atom, 3.31 g/cm³", "Neighbours: Mn has 6 S at 2.64 Å [MnS₆ octahedron, angles 87 to 93°]. S has 1 S at 2.10 Å and 3 Mn at 2.64 Å.", "Formation energy: −0.765 eV per atom, from antiferromagnetic δ-Mn (space group Im-3m, not its usual form) and orthorhombic S₈ (space group Fddd).", "Magnetism: antiferromagnetic, with no net moment. Spins are opposed in 2/3 of the Mn–Mn pairs at 4.39 Å and in 1/3 at 6.20 Å. The moments within atomic spheres, whose radii are about 0.4 of each atom's shortest bond and so grow with it, are Mn ±4.42 μB. r²SCAN searched the magnetic orders from seven collinear starts, and its best with opposed spins was then relaxed in B3LYP, as were parallel spins. In B3LYP it lies 69 meV per Mn below them. In r²SCAN itself, the best order with opposed spins lies 115 meV per Mn below parallel spins.", "This order shifts atoms by up to 0.02 Å, which is averaged out in the structure above. Before that averaging, Mn has 6 S at 2.62 to 2.66 Å.", "r²SCAN had relaxed the crystal to 18.51 Å³ per atom.", "Band gap (B3LYP): 2.72 eV, indirect. The least direct gap is 2.86 eV. That is in the zone of the magnetic cell, which is twice as large as the crystal's primitive cell and folds its bands. On this structure r²SCAN's gap is 1.35 eV, and its least direct gap is 1.52 eV."]}, "run_times": {"this_calculation": ["The learned potential PET-OMat, first guess at the structure, which DFT may not use (12 atoms): 10 s on 4 vCPUs (Intel Xeon).", "r²SCAN single point, 15 runs (spin-polarised): from 6 s (12 atoms, 32 k-points) to 77 s (24 atoms, 32 k-points, light settings) on 4 vCPUs, summing to 7.3 min.", "r²SCAN single point, 4 runs (spin-polarised): from 14 s (24 atoms, 32 k-points, light settings) to 30 s (24 atoms, 128 k-points) on 16 vCPUs, summing to 92 s.", "r²SCAN relaxation, 3 runs (spin-polarised): from 10 s (12 atoms, 5×5×5 k-mesh, 4 steps) to 67 s (12 atoms, 5×5×5 k-mesh, 5 steps) on 16 vCPUs (AMD EPYC), summing to 2.0 min.", "B3LYP single point, 4 runs (spin-polarised): from 27 s (12 atoms, 32 k-points) to 4.8 min (24 atoms, 16 k-points) on 16 vCPUs (AMD EPYC), summing to 9.2 min.", "PBEsol+U single point, 2 runs (spin-polarised): 5 s (12 atoms, 3×3×3 k-mesh) and 9 s (24 atoms, 8 k-points) on 4 vCPUs.", "B3LYP relaxation, 2 runs (spin-polarised): 2.5 min (12 atoms, 32 k-points, 4 steps) and 23 min (24 atoms, 16 k-points, 5 steps) on 16 vCPUs.", "r²SCAN single point with band energies, 3 runs (24 atoms, 72 k-points, spin-polarised): from 46 s (bands at 30 k-points) to 57 s (bands at 57 k-points) on 16 vCPUs (AMD EPYC), summing to 2.5 min.", "B3LYP single point with band energies (24 atoms, 18 k-points, bands at 5 k-points, spin-polarised): 7.2 min on 16 vCPUs (Intel Xeon).", "Together these used 13 vCPU-hours."]}}